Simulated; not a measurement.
{"formula": "TlSmS2", "space_group": "R-3m", "property": "Seebeck coefficient against doping and temperature", "of": {"carriers": "electrons"}, "method": {"name": "Boltzmann equation at a constant relaxation time, on r²SCAN's bands with spin–orbit coupling and without rVV10", "program": "VASP 6.6.1 and BoltzTraP2 26.3.1", "known_error": "In our only tests with gaps over 1 eV in r²SCAN, on three oxides and TiCoSb, whose gaps reach 2.2 eV, it fell short of all 14 measured coefficients, typically by a third."}, "notes": ["The bands are VASP's, with its own PAW files, since our DFT code can't give spin–orbit coupling with the PAW files that we made to hold 4f in the core. So their gap without the coupling can differ from the ground state's.", "BoltzTraP2 interpolated the bands from 392 k-points that symmetry leaves distinct, and misses further points near the edges by about 1 meV.", "Each mass is that of one parabolic band with as many electrons and the same conductivity or Seebeck coefficient.", "The values without an axis are for grains of all orientations side by side.", "While one sign of carrier conducts, the coefficient depends on how the relaxation time changes with energy, and not on its length. The second set of values has scattering in proportion to the density of states, which in doped crystals missed measurements by more, nearly always falling short, and sometimes had the wrong sign.", "Doping only moves the Fermi level in the static crystal's bands, which is crude at 10²¹ per cm³. Phonon drag and polarons are left out, and whether the crystal can be so doped or so heated isn't calculated.", "The remaining notes are on the crystal's structure and ground state.", "Sm is calculated as trivalent, with its 4f electrons held in the core, so their moment and levels are left out. Its PAW file is pslibrary's, regenerated with an added f projector that was set by agreement with VASP.", "Sm's empty 4f level may really lie below the conduction band, and narrow the gap.", "The gap in r²SCAN+rVV10 is typically 20 to 30% too narrow, by our tests.", "The ground state's values with spin–orbit coupling are our DFT code's without it, plus the changes that VASP finds in r²SCAN, since our DFT code can't add it with our PAW files that hold 4f electrons in the core."], "caution": "Some of these results are doubtful; see the notes after them.", "structure": {"cell": {"a": 4.081, "c": 22.326}, "sites": [["Tl", "3a", 0, 0, 0], ["Sm", "3b", 0, 0, 0.5], ["S", "6c", 0, 0, 0.2349]], "relaxed_in": "r²SCAN+rVV10", "starting_structure": "a calculated one from the Materials Project"}, "values": {"net_doping_per_cm3": [1e+18, 1e+19, 1e+20, 1e+21], "seebeck_coefficient_microvolt_per_K": {"300 K": [-660, -462, -267, -94], "600 K": [-747, -549, -352, -168], "900 K": [-801, -602, -405, -214]}, "seebeck_coefficient_with_scattering_by_density_of_states_microvolt_per_K": {"300 K": [-612, -414, -224, -65], "600 K": [-699, -501, -305, -122], "900 K": [-752, -554, -356, -169]}, "seebeck_coefficient_by_axis_microvolt_per_K": {"a": {"300 K": [-661, -463, -268, -92], "600 K": [-743, -545, -348, -162], "900 K": [-794, -596, -399, -208]}, "c": {"300 K": [-646, -448, -258, -153], "600 K": [-822, -624, -430, -255], "900 K": [-875, -677, -479, -280]}}, "conductivity_over_relaxation_time_1e18_per_ohm_m_s": {"300 K": [0.028, 0.28, 2.8, 26], "600 K": [0.026, 0.26, 2.6, 24], "900 K": [0.024, 0.24, 2.4, 23]}, "conductivity_over_relaxation_time_by_axis_1e18_per_ohm_m_s": {"a": {"300 K": [0.041, 0.41, 4.1, 37], "600 K": [0.037, 0.37, 3.6, 34], "900 K": [0.033, 0.33, 3.3, 32]}, "c": {"300 K": [0.0034, 0.034, 0.33, 2.9], "600 K": [0.004, 0.04, 0.4, 4.7], "900 K": [0.0054, 0.054, 0.55, 6.1]}}, "fermi_level_above_the_conduction_band_bottom_eV": {"300 K": [-0.13, -0.07, -0.01, 0.09], "600 K": [-0.32, -0.21, -0.08, 0.06], "900 K": [-0.54, -0.36, -0.18, 0.02]}, "conductivity_mass_in_electron_masses": {"300 K": [0.99, 0.99, 1.0, 1.1], "600 K": [1.1, 1.1, 1.1, 1.2], "900 K": [1.2, 1.2, 1.2, 1.2]}, "seebeck_mass_in_electron_masses": {"300 K": [3.6, 3.6, 3.6, 3.3], "600 K": [3.6, 3.6, 3.6, 3.6], "900 K": [3.6, 3.6, 3.6, 3.6]}, "highest_power_factor_over_relaxation_time_1e10_W_per_m_K2_s": {"300 K": 27, "600 K": 68, "900 K": 110}, "doping_at_that_power_factor_per_cm3": {"300 K": 4e+20, "600 K": 1e+21, "900 K": 1e+21}, "seebeck_coefficient_at_that_power_factor_microvolt_per_K": {"300 K": -157, "600 K": -168, "900 K": -214}, "gap_of_these_bands_eV": 1.81}, "ground_state": {"method": "r²SCAN+rVV10", "program": "our DFT code", "energy_above_hull_meV_per_atom": 0, "magnetic_order_without_4f_moments": "none"}, "notes_on_the_results": {"notes": ["The bands have a gap of 1.81 eV, against a gap of 1.83 eV without spin–orbit coupling. The 4f electrons of Sm are held in the core. That leaves out their moments, which would scatter the carriers, and their levels, which may lie in the gap and trap them.", "Within 0.3 eV of their bottom, the conduction bands have minima at the zone-boundary point k = (0, 0.5, 1) (3 valleys) and at the zone-boundary point k = (0, 0.5, 1) (3 valleys, 0.14 eV higher). Here k is in the reciprocal axes of the conventional cell. Valleys with a barrier of under 15 meV between them count as one.", "The highest power factor is sought among the dopings of 10¹⁷ to 10²¹ per cm³ that give the coefficient the carriers' own sign, and leave the Fermi level within 0.5 eV of the gap. At 600 and 900 K it is still rising at one of those limits."]}, "run_times": {"this_property": ["VASP, r²SCAN single point, 2 runs (4 atoms): 18 s (49 k-points, light settings) and 33 s (242 k-points) on 4 vCPUs (AMD EPYC).", "VASP, r²SCAN single point with band energies (4 atoms, 100 k-points, bands at 111 k-points): 80 s on 4 vCPUs (AMD EPYC).", "VASP, r²SCAN+SOC single point with band energies, 3 runs (4 atoms, 100 k-points): from 3.1 min (bands at 48 k-points) to 7.4 min (bands at 206 k-points) on 16 vCPUs (AMD EPYC), summing to 17 min.", "BoltzTraP2, band interpolation and Boltzmann transport (4 atoms, 5 bands, 392 irreducible k-points): 9 s on 4 vCPUs (AMD EPYC).", "BoltzTraP2, band interpolation and search for valleys (4 atoms, 5 bands, 392 irreducible k-points): 6 s on 4 vCPUs (AMD EPYC).", "Together these used 4.8 vCPU-hours."]}}